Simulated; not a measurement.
{"formula": "AgCrTiS4", "space_group": "P2", "property": "effective masses", "method": {"name": "r²SCAN without spin–orbit coupling or phonons, as the bare bands' conductivity masses, averaged over each edge's carriers at 300 K", "program": "The DFT code and BoltzTraP2 26.3.1"}, "notes": ["A carrier's mass is the harmonic mean over directions.", "The distance to the next band is the least at one k-point, among the states within 0.1 eV of the edge.", "The moments are held in their order, which a real crystal may have lost at 300 K. Another order, even of nearly the same energy, can halve or double a heavy mass.", "The remaining notes are on the crystal's structure and ground state.", "r²SCAN can choose the wrong magnetic order, or give one to a crystal that really has none."], "caution": "Some of these results are doubtful; see the notes after them.", "values": {"electron_mass_mₑ": 3.6, "electron_masses_by_direction_mₑ": {"along b": 2.6, "at 8° from the normal to the bc plane": 2.7, "at 8° from c": 12}, "electron_density_of_states_mass_mₑ": 6.0, "effective_density_of_conduction_states_at_300_K_per_cm3": 3.7e+20, "distance_to_the_next_conduction_band_of_its_spin_eV": 0.0, "hole_mass_mₑ": 0.42, "hole_masses_by_direction_mₑ": {"at 7° from the normal to the bc plane": 0.22, "at 7° from c": 0.72, "along b": 0.87}, "hole_density_of_states_mass_mₑ": 0.48, "effective_density_of_valence_states_at_300_K_per_cm3": 8.4e+18, "distance_to_the_next_valence_band_of_its_spin_eV": 0.17}, "structure": {"cell": {"a": 5.994, "b": 6.936, "c": 6.457, "beta": 93.1}, "sites": [["Ag", "1a", 0, 0, 0], ["Ag", "1a", 0, 0.4867, 0], ["Cr", "1b", 0, 0.4827, 0.5], ["Cr", "1d", 0.5, 0.2267, 0.5], ["Ti", "1b", 0, 0.9888, 0.5], ["Ti", "1d", 0.5, 0.7178, 0.5], ["S", "2e", 0.1786, 0.7289, 0.7163], ["S", "2e", 0.1825, 0.2332, 0.7127], ["S", "2e", 0.321, 0.4753, 0.2893], ["S", "2e", 0.3246, 0.9783, 0.2885]], "relaxed_in": "r²SCAN", "starting_structure": "a calculated one from the Alexandria database"}, "ground_state": {"method": "r²SCAN", "program": "dft", "energy_above_hull_meV_per_atom": 17, "magnetic_order": "antiferromagnetic"}, "notes_on_the_results": {"notes": ["The gap of these bands, 0.62 eV, is well under HSE06's, 1.17, but HSE06 can overstate the gaps of such compounds, so either may be the nearer.", "The magnetic cell is twice as large as the crystal's primitive cell. That folds the bands, so the next band can be the same one, brought from another wavevector.", "The remaining notes are on the crystal's structure and ground state.", "Another structure of this formula, one from the Materials Project in space group I2_12_12_1, lies 13 meV per atom below the crystal.", "Without a U, the gap in r²SCAN of a compound with moments on an open d shell can be several times too narrow."], "on_the_method": {"known_error": "We have no test on magnets or on bands as narrow as its electrons', whose masses depend strongly on the functional, and whose real carriers often hop as small polarons."}}, "run_times": {"this_property": ["r²SCAN single point with band energies, 8 runs (28 atoms, 80 k-points, spin-polarised): from 64 s (bands at 39 k-points) to 4.5 min (bands at 261 k-points) on 16 vCPUs (AMD EPYC), summing to 24 min.", "BoltzTraP2, band interpolation and Boltzmann transport (28 atoms, 18 bands, 738 irreducible k-points): 26 s on 4 vCPUs (Intel Xeon).", "Together these used 6.5 vCPU-hours."]}}